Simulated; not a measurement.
{"formula": "Mo2C", "space_group": "P-3m1", "property": "phonon spectrum", "method": {"name": "harmonic phonons by finite displacements in r²SCAN", "program": "The DFT code for the forces and phonopy 4.13 for the interpolation, with our own scripts for the force constants and sums", "known_error": "In our tests on crystals that r²SCAN makes metals without moments, the entropy at 298 K was typically 2% from the measured one and at worst 13% too low (13 crystals), the highest optical frequency at Γ, without any longitudinal shift, typically 4% and at worst 14% (14), and the zone's boundary wasn't tested."}, "notes": ["The force constants are from frozen waves at 13 distinct wavevectors, on a superlattice that is at least 12 Å across.", "The electrons are smeared by 0.15 eV, which weakens any anomaly that comes from the Fermi surface.", "The sums over the modes are given whether or not the crystal survives to each temperature, and leave out anharmonicity, thermal expansion and the electrons' part.", "The k-points can move a metal's low modes far: in our tests a denser mesh raised one by half in one metal, and made a large imaginary one real in another.", "An instability that the Fermi surface causes between the calculated wavevectors could be missed, as could a weak one to a uniform strain.", "The Debye temperature is that of a Debye spectrum with the same mean frequency, and can lie far from the usual one, which rests on the sound waves.", "The dispersion's lines are in the reciprocal axes of the conventional cell, and run from Γ up to the wave that doubles the primitive cell. A point with * is interpolated, which is least sure for the lowest branches, and can make a real mode imaginary."], "structure": {"cell": {"a": 3.052, "c": 4.645}, "sites": [["Mo", "2d", "1/3", "2/3", 0.2505], ["C", "1a", 0, 0, 0]], "relaxed_in": "r²SCAN", "starting_structure": "a calculated one from the Materials Project"}, "values": {"has_imaginary_modes": false, "highest_frequency_cm-1": 667, "optical_frequencies_at_gamma_cm-1": [179, 179, 293, 599, 600, 600], "frequencies_at_zone_boundary_cm-1": {"A": [83, 83, 154, 180, 180, 243, 590, 598, 598], "L": [150, 153, 168, 187, 219, 241, 542, 599, 664], "M": [151, 163, 169, 180, 205, 240, 545, 598, 652]}, "dispersion_cm-1": {"(ζ, 0, 0)": {"ζ = 0": [0, 0, 0, 179, 179, 293, 599, 600, 600], "ζ = 1/8*": [64, 74, 119, 184, 190, 283, 591, 604, 617], "ζ = 1/4": [116, 123, 181, 190, 210, 264, 571, 607, 644], "ζ = 3/8*": [144, 151, 176, 187, 215, 249, 552, 602, 653], "ζ = 1/2": [151, 163, 169, 180, 205, 240, 545, 598, 652]}, "(ζ, ζ, 0)": {"ζ = 0": [0, 0, 0, 179, 179, 293, 599, 600, 600], "ζ = 1/6*": [127, 149, 172, 202, 214, 260, 564, 619, 644], "ζ = 1/4": [144, 156, 179, 221, 222, 248, 546, 636, 650], "ζ = 1/3*": [148, 148, 189, 222, 222, 256, 542, 651, 651], "ζ = 1/2": [151, 163, 169, 180, 205, 240, 545, 598, 652]}, "(0, 0, ζ)": {"ζ = 0": [0, 0, 0, 179, 179, 293, 599, 600, 600], "ζ = 1/8*": [35, 35, 69, 182, 182, 286, 600, 602, 602], "ζ = 1/4": [61, 61, 123, 185, 185, 268, 598, 603, 603], "ζ = 3/8*": [77, 77, 150, 183, 183, 249, 593, 600, 600], "ζ = 1/2": [83, 83, 154, 180, 180, 243, 590, 598, 598]}}, "density_of_states": {"bin_width_cm-1": 40, "percent_of_modes": [0, 1, 3, 15, 24, 14, 11, 0, 0, 0, 0, 0, 0, 7, 4, 13, 9]}, "mean_frequency_cm-1": 327, "mean_frequency_by_element_cm-1": {"Mo": 196, "C": 587}, "debye_temperature_of_the_mean_frequency_K": 627, "widest_gap_cm-1": 241, "branch_groups": [{"branches": 5, "range_cm-1": [0, 230], "kinetic_energy_percent": {"Mo": 97}}, {"branches": 1, "range_cm-1": [239, 293], "kinetic_energy_percent": {"Mo": 100}}, {"branches": 3, "range_cm-1": [534, 667], "kinetic_energy_percent": {"C": 96}}], "zero_point_energy_meV_per_atom": 60.7, "vibrational_free_energy_meV_per_atom": {"50 K": 61, "100 K": 59, "200 K": 49, "298 K": 31, "600 K": -61, "1000 K": -240}, "vibrational_entropy_J_per_K_mol_atoms": {"50 K": 0.8, "100 K": 5.0, "200 K": 14.0, "298 K": 21.3, "600 K": 36.5, "1000 K": 48.7}, "isochoric_heat_capacity_J_per_K_mol_atoms": {"50 K": 2.8, "100 K": 9.6, "200 K": 16.4, "298 K": 19.8, "600 K": 23.3, "1000 K": 24.3}, "isochoric_specific_heat_at_298_K_J_per_g_K": 0.291, "mean_on_site_force_constant_N_per_m": {"Mo": 248, "C": 251}, "rms_displacement_along_one_axis_at_298_K_Å": {"Mo": 0.052, "C": 0.062}, "rms_displacement_along_one_axis_at_0_K_Å": {"Mo": 0.031, "C": 0.051}, "rms_displacement_by_axis_at_298_K_Å": {"Mo": {"c": 0.051, "perpendicular to c": 0.053}, "C": {"c": 0.067, "perpendicular to c": 0.059}}}, "measured": ["Measured on MoC0.5 (alloy, β): Debye temperature 492 K (calorimetric, computed per mole of metal atoms only, low-temperature specific heat).", "Measured on MoC0.5 (alloy, β): Debye temperature 492 K (calorimetric, computed per mole of metal atoms, not per mole of all atoms, low-temperature specific heat).", "Measured on Mo2C (phase not stated): heat capacity 20.07 J/(K·mol of atoms) (298.15 K).", "Measured on Mo2C (phase not stated): heat capacity 14.1 cal/(mol K) (298 K).", "Measured on Mo2C (phase not stated): heat capacity 60.18 J/(mol K) (298.15 K).", "Measured on Mo2C (orthorhombic, Pbcn): standard entropy 65.8 J/(mol K) (298 K)."], "ground_state": {"method": "r²SCAN", "program": "dft", "energy_above_hull_meV_per_atom": 66, "magnetic_order": "none"}, "notes_on_the_results": {"notes": ["The zone's boundary is listed only where a wave doubles the cell. The softest mode there has 95% of its kinetic energy on Mo, and moves the atoms mostly perpendicular to c. Mo moves furthest.", "The remaining notes are on the crystal's structure and ground state.", "The crystal lies 66 meV per atom above another structure of this formula, one from the Materials Project in space group Pbcn."]}, "run_times": {"this_property": ["r²SCAN single point (3 atoms, 4,608 k-points): 12 s on 4 vCPUs (Intel Xeon).", "r²SCAN single point, 43 runs: from 8 s (3 atoms, 4,608 k-points) to 98 s (12 atoms, 1,152 k-points) on 16 vCPUs, summing to 29 min.", "phonopy, phonon spectrum and thermal properties from given force constants (3 atoms): 1 s on 4 vCPUs (AMD EPYC).", "phonopy, phonon density of states from given force constants (3 atoms): 2 s on 4 vCPUs (AMD EPYC).", "phonopy, phonon dispersion from given force constants (3 atoms): 1 s on 4 vCPUs (AMD EPYC).", "Together these used 7.7 vCPU-hours."]}}